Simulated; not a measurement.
{"formula": "Cs2Cu3NiF10", "space_group": "P-1", "property": "band gap", "method": {"name": "HSE06, without phonons or spin–orbit coupling", "program": "dft", "known_error": "In our tests on 44 magnetic insulators of 3d metals, HSE06 missed the measured gap, mostly an edge of absorption, by 0.7 eV on average, and was usually too wide."}, "notes": ["The least direct gap is taken within one spin.", "Excitations within a partly filled d shell can absorb light far below this gap.", "The remaining notes are on the crystal's structure and ground state.", "r²SCAN+U can choose the wrong magnetic order, or give one to a crystal that really has none."], "values": {"band_gap_eV": 4.26, "gap_type": "between opposite spins", "valence_top_at": "Γ", "conduction_bottom_at": "Γ", "least_direct_gap_eV": 4.38, "least_direct_gap_at": "Γ", "sizes_of_the_largest_moments_within_atomic_spheres_μB": {"Ni": 1.75, "Cu": 0.83}}, "structure": {"cell": {"a": 6.484, "b": 6.828, "c": 7.135, "alpha": 98.68, "beta": 116.7, "gamma": 110.44}, "sites": [["Cs", "2i", 0.2272, 0.3693, 0.6304], ["Cu", "1a", 0, 0, 0], ["Cu", "1c", 0, 0.5, 0], ["Cu", "1d", 0.5, 0, 0], ["Ni", "1f", 0.5, 0, 0.5], ["F", "2i", 0.1333, 0.7195, 0.9018], ["F", "2i", 0.1914, 0.0337, 0.3033], ["F", "2i", 0.2859, 0.6669, 0.3052], ["F", "2i", 0.3163, 0.1811, 0.0172], ["F", "2i", 0.3519, 0.9471, 0.6905]], "relaxed_in": "r²SCAN+U (U = 2.4 eV on Ni)", "starting_structure": "a calculated one from the Alexandria database"}, "ground_state": {"method": "r²SCAN+U", "program": "dft", "energy_above_hull_meV_per_atom": 0, "band_gap_eV": 1.13, "magnetic_order": "ferrimagnetic"}, "notes_on_the_results": {"notes": ["The valence top is in the majority spin, and the conduction bottom in the other."]}, "run_times": {"this_property": ["HSE06 single point with band energies (16 atoms, 36 k-points, bands at 7 k-points, spin-polarised): 87 s on 16 vCPUs (Intel Xeon)."]}}